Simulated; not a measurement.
{"formula": "YRhPd2B", "space_group": "P4/mmm", "property": "relaxed structure and formation energy", "method": {"name": "r²SCAN", "program": "dft", "known_error": "On alloys and other crystals with few anions or none in our tests, it missed measured formation enthalpies by 0.05 eV per atom and volumes by 1.5% on average. Its competing phases and elements may have used any of our builds. Put on one zero, their energies agreed within 0.13 meV per atom in nine of ten, but about one magnetic run in fifty ended in another state."}, "notes": ["A learned potential took the relaxation's first steps, and DFT finished it. No distortion of lower symmetry was looked for, except any that an order of spins or orbitals brings, so the crystal may be unstable against one.", "The hull is built from a list of measured and predicted phases of these elements, in the same method. Most of those were relaxed by a learned potential and then loosely by DFT, which in a few left the potential's cell as it was.", "In our tests the cohesive energies of 22 transition metals missed by 0.4 eV per atom on average, and a compound carries its elements' errors in proportion.", "The states at the Fermi level are averaged over about 0.1 eV.", "Our list of phases has no other structure of this formula, so none was compared."], "values": {"formation_energy_eV_per_atom": -0.721, "energy_above_hull_meV_per_atom": 96, "cohesive_energy_eV_per_atom": 5.51, "band_gap_eV": 0.0, "states_at_fermi_level_per_eV_per_atom": 0.67, "unenhanced_sommerfeld_coefficient_mJ_per_K2_per_mol_of_atoms": 1.59, "density_g_per_cm3": 9.01, "volume_Å3_per_atom": 15.31, "magnetic_order": "none", "dimensions_of_bonding": 3, "is_polar": false, "nearest_neighbours_Å": {"Rh–B": 2.07, "Pd–B": 2.15, "Y–Pd": 2.98}, "neighbours": {"Y": "8 Pd at 2.98 Å and 4 Rh at 3.04 Å [cuboctahedron]", "Rh": "2 B at 2.07 Å (180° apart), 8 Pd at 2.98 Å and 4 Y at 3.04 Å", "Pd": "2 B at 2.15 Å (180° apart), 4 Y at 2.98 Å, 4 Rh at 2.98 Å and 4 Pd at 3.04 Å", "B": "2 Rh at 2.07 Å and 4 Pd at 2.15 Å [BRh₂Pd₄ octahedron]"}, "lowest_mixture_of_other_formulas": [{"formula": "Y2Pd6B", "space_group": "R-3m", "share_of_atoms": 0.6, "formation_energy_eV_per_atom": -0.847, "structure_is_from": "Alexandria"}, {"formula": "Y3Rh8B6", "space_group": "Fmmm", "share_of_atoms": 0.262, "formation_energy_eV_per_atom": -0.787, "structure_is_from": "our own calculations"}, {"formula": "Y2Rh9B6", "space_group": "P6/mmm", "share_of_atoms": 0.087, "formation_energy_eV_per_atom": -0.702, "structure_is_from": "the Materials Project"}, {"formula": "YRh3B", "space_group": "Pm-3m", "share_of_atoms": 0.051, "formation_energy_eV_per_atom": -0.828, "structure_is_from": "the Materials Project"}], "energy_above_that_mixture_meV_per_atom": 96}, "structure": {"cell": {"a": 4.3, "c": 4.14}, "sites": [["Y", "1a", 0, 0, 0], ["Rh", "1c", 0.5, 0.5, 0], ["Pd", "2e", 0, 0.5, 0.5], ["B", "1d", 0.5, 0.5, 0.5]], "relaxed_in": "r²SCAN", "before_relaxation": {"source": "a calculated one from the Alexandria database", "space_group": "P4/mmm", "cell": {"a": 4.324, "c": 4.189}, "sites": [["Y", "1a", 0, 0, 0], ["Rh", "1c", 0.5, 0.5, 0], ["Pd", "2e", 0, 0.5, 0.5], ["B", "1d", 0.5, 0.5, 0.5]]}}, "notes_on_the_results": {"notes": ["The formation energy is relative to hcp Y (ferromagnetic in r²SCAN, unlike the real metal; the moments lower that metal by about 40 meV per Y atom), fcc Rh, fcc Pd (ferromagnetic in r²SCAN, unlike the real metal; the moments lower that metal by about 10 meV per Pd atom) and α-rhombohedral B.", "No lower state came from starting with parallel or opposed spins."]}, "run_times": {"relaxation_and_ground_state": ["The learned potential PET-MAD, first guess at the structure, which DFT may not use (5 atoms): 10 s on 4 vCPUs (Intel Xeon).", "r²SCAN single point, 10 runs: from 8 s (5 atoms, 384 k-points, light settings) to 36 s (10 atoms, 192 k-points, spin-polarised, light settings) on 4 vCPUs (Intel Xeon), summing to 2.6 min.", "r²SCAN relaxation (5 atoms, 490 k-points, 5 steps): 19 s on 4 vCPUs (Intel Xeon).", "r²SCAN single point with band energies (5 atoms, 588 k-points, bands at 270 k-points): 13 s on 4 vCPUs (Intel Xeon).", "Together these used 13 vCPU-minutes."]}}